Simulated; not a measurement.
{"formula": "Nb3CrRu2", "space_group": "Cmmm", "property": "optical response and colour of a metal", "method": {"name": "r²SCAN", "program": "dft", "known_error": "In our tests on 21 metals, its reflectance near 633 nm missed the measured one by 4 percentage points in the median, but by 19 to 28 in copper, TiN and AuAl₂, and in an earlier test by 38 in VN."}, "notes": ["The spectrum is that of independent particles, without local fields or spin–orbit coupling. The free electrons' damping isn't calculated, but taken as 0.1 eV. The transitions between bands are smeared by 0.1 eV, and their lifetimes, which would smooth peaks and dips, are left out.", "A reflectance is a flat surface's at normal incidence, and the colour is that of its mirror reflection in daylight. They and ε are means over polarisations. The film is free-standing and has that mean ε, and the sunlight is AM1.5G. The sphere is far smaller than the wavelength, and a value for a range is a mean over photon energy. The dip is the lowest clear local minimum from 390 to 750 nm, and its place is only rough.", "The lowest plasmon is taken as the first energy at which ε₁ rises through zero with an ε₂ under 2, or under 5 if that zero is sharp. The strongest peak of energy loss can lie far higher. Over 8 eV ε₁ often grazes zero, so the plasmon can be many eV wide, and another zero could have counted. Its energy hasn't been tested against measurement.", "The remaining notes are on the crystal's structure and ground state.", "r²SCAN puts the magnetic metals Cr, Fe and Co too low in energy beside many of their compounds, so one that has been made can seem unstable, most of all where that element is among its competing phases."], "structure": {"cell": {"a": 4.422, "b": 13.256, "c": 6.294}, "sites": [["Nb", "4k", 0, 0, 0.2433], ["Nb", "8n", 0, 0.3302, 0.2403], ["Cr", "4i", 0, 0.1658, 0], ["Ru", "2b", 0.5, 0, 0], ["Ru", "2c", 0.5, 0, 0.5], ["Ru", "4j", 0, 0.1655, 0.5]], "relaxed_in": "r²SCAN", "starting_structure": "a calculated one from the Alexandria database"}, "values": {"unscreened_plasma_energy_of_free_electrons_eV": 3.96, "least_unscreened_plasma_energy_over_polarisations_eV": 3.72, "polarisation_of_plasmon_and_onset": "along a", "lowest_plasmon_eV": 10.72, "interband_onset_eV": null, "reflectance_percent": {"450 nm": 58, "550 nm": 62, "633 nm": 63, "650 nm": 63}, "permittivity_at_633_nm": {"ε1": 6.3, "ε2": 43}, "dip_in_reflectance": {"wavelength_nm": 400, "reflectance_percent": 56}, "interband_ε2": {"0.5 eV": 86, "0.75 eV": 54, "1 eV": 42, "1.25 eV": 36, "1.5 eV": 36, "2 eV": 42, "3 eV": 25, "5 eV": 19}, "colour_CIELAB": {"L*": 83, "a*": 0, "b*": 4, "C*": 4}, "sunlight_absorbed_by_an_opaque_piece_percent": 38, "daylight_through_a_10_nm_film_percent": 11, "width_of_hyperbolic_range_eV": 0.0, "absorption_of_a_small_sphere_in_water_um2_per_um3": {"400 to 700 nm": 8.4, "700 to 1350 nm": 3.2}, "mean_interband_ε2_from_800_to_2500_nm": 47}, "ground_state": {"method": "r²SCAN", "program": "dft", "energy_above_hull_meV_per_atom": 42, "magnetic_order": "none"}, "notes_on_the_results": {"notes": ["The free electrons' plasma energy is 3.96 eV (4.3 along a, 3.9 along b and 3.7 along c). The plasmon is given for light polarised along a, where the crystal conducts best. That polarisation's ε₁ first rises through zero at 0.99 eV, but with an ε₂ of 41 that is too damped to count as a plasmon. The lowest zero that is sharp, or has little loss, is the plasmon at 10.72 eV.", "For light polarised along a, the ε₂ of the transitions between bands is already over 1 at 0.3 eV, the lowest energy that is looked at, so no onset is given. A clear window, in which it stays under 1 just above the plasmon, is looked for only where the plasmon lies under 5 eV.", "The absorption of a small sphere of it in water has no strong, clear peak between 0.5 and 5 eV, but rises to 27 μm² per μm³ by 5 eV. The sphere's plasmon needs ε₁ near −3.5 and a small ε₂.", "From 2.52 eV to 3.11 eV, ε₁ is negative for one polarisation and positive for another, and that is the widest of several such stretches. But to count as hyperbolic it has to be larger in size than ε₂ in both, and no such range is 0.05 eV wide. Within that stretch it comes nearest at 2.81 eV, where ε is 1.6 + 25i along a, 1.2 + 24i along b and −1.6 + 26i along c."]}, "run_times": {"this_property": ["r²SCAN single point with independent-particle optics (12 atoms, 320 k-points, 80-point k-mesh for the optics, 203 bands, k·p interpolation between the k-points): 2.7 min on 4 vCPUs (AMD EPYC)."]}}